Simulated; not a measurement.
{"series": "Wet etching by HCl, with 3 further water molecules: SiF₃ bound to SiH₃ through a bridge", "what_changes": "the bridge", "about": "These values are gathered from the members' own records, and the series may have further members that aren't given here. A pair of members is compared in the methods that have both. The methods disagree on it if two put it in opposite orders, each by more than any stated margin, and it's otherwise too close to tell if one is within that margin. Signs are counted likewise. A percentage is null where the mean size is within the margin. Agreement between methods doesn't show that they're right.", "quantities": [{"quantity": "the free-energy barrier at 25 °C, in kJ/mol, as the largest rise from the separate reactants, their complex or an intermediate", "methods_and_checks": ["Each cluster is a free molecule, whose name gives the bond that breaks after a dash, or as atoms 1 and 2 of its SMILES, and one step's rate isn't a film's etch rate. The functionals' values are def2-TZVPD single points by PySCF 2.15.1, in SMD water unless another continuum is named, on B3LYP-D4's structures, which a learned potential proposed, and with B3LYP-D4's vibrations. Any CCSD(T) is Psi4 1.11's DLPNO, with MP2's correction to the basis limit and ωB97M-V's solvation. The separate reactants are the cluster alone, and the etchant with its waters, each at 1 mol/L but for water, which is pure. Every method's barrier is along the path whose top is the lowest found by ωB97M-V, though it may start from a minimum beside that path, and every method's highest free energy is on that same path, which needn't be the lowest by the other methods. These calculations missed their check against measurements. ωB97M-V's barriers are 13 kJ/mol (17%) off on average for molecules in water, and order 49 of 53 clearly different pairs rightly, but its differences are about as far off as the measured ones are large. Against films' etch rates it's 27 kJ/mol (30%) off for Si, Ge and their compounds, and 44 (54%) too low for metals' oxides. It orders only 24 of 35 clear pairs of films rightly, and wrongly makes nitride faster than silica in dilute HF, and Ge slower than Si in H₂O₂.", "The etchant's parts start together, and the cost of bringing them together from a dilute bath is left out."], "members": [{"member": "SiF₃–OSiH₃", "note": "Associative. Its zero leaves out the coming together of Cl⁻ and H₃O⁺ from a dilute bath, whose free energy is +22 kJ/mol by ωB97M-V at 1 mol/L, from three waters round each.", "ωB97M-V": 75.0, "PBE0-D3(BJ)": 83.8, "r²SCAN-D4": 79.3, "LC-ωPBE-D3(BJ)": 76.5, "CCSD(T)": 84.6, "ωB97M-V in C-PCM": 87.7}, {"member": "SiF₃–NHSiH₃", "note": "Associative. Its zero leaves out the coming together of Cl⁻ and H₃O⁺ from a dilute bath, whose free energy is +22 kJ/mol by ωB97M-V at 1 mol/L, from three waters round each.", "ωB97M-V": 63.8, "PBE0-D3(BJ)": 63.8, "r²SCAN-D4": 65.6, "CCSD(T)": 61.6, "ωB97M-V in C-PCM": 72.1}, {"member": "SiF₃–N(SiH₃)₂", "note": "Associative. Its zero leaves out the coming together of Cl⁻ and H₃O⁺ from a dilute bath, whose free energy is +22 kJ/mol by ωB97M-V at 1 mol/L, from three waters round each.", "ωB97M-V": 53.8, "PBE0-D3(BJ)": 57.7, "r²SCAN-D4": 51.9, "LC-ωPBE-D3(BJ)": 48.9, "CCSD(T)": 62.3, "ωB97M-V in C-PCM": 65.4}]}, {"quantity": "the path's highest free energy above the separate reactants at 25 °C, in kJ/mol", "methods_and_checks": ["Each cluster is a free molecule, whose name gives the bond that breaks after a dash, or as atoms 1 and 2 of its SMILES, and one step's rate isn't a film's etch rate. The functionals' values are def2-TZVPD single points by PySCF 2.15.1, in SMD water unless another continuum is named, on B3LYP-D4's structures, which a learned potential proposed, and with B3LYP-D4's vibrations. Any CCSD(T) is Psi4 1.11's DLPNO, with MP2's correction to the basis limit and ωB97M-V's solvation. The separate reactants are the cluster alone, and the etchant with its waters, each at 1 mol/L but for water, which is pure. Every method's barrier is along the path whose top is the lowest found by ωB97M-V, though it may start from a minimum beside that path, and every method's highest free energy is on that same path, which needn't be the lowest by the other methods. These calculations missed their check against measurements. ωB97M-V's barriers are 13 kJ/mol (17%) off on average for molecules in water, and order 49 of 53 clearly different pairs rightly, but its differences are about as far off as the measured ones are large. Against films' etch rates it's 27 kJ/mol (30%) off for Si, Ge and their compounds, and 44 (54%) too low for metals' oxides. It orders only 24 of 35 clear pairs of films rightly, and wrongly makes nitride faster than silica in dilute HF, and Ge slower than Si in H₂O₂.", "The etchant's parts start together, and the cost of bringing them together from a dilute bath is left out."], "members": [{"member": "SiF₃–OSiH₃", "ωB97M-V": 75.0, "PBE0-D3(BJ)": 83.8, "r²SCAN-D4": 79.3, "LC-ωPBE-D3(BJ)": 76.5, "CCSD(T)": 84.6, "ωB97M-V in C-PCM": 87.7}, {"member": "SiF₃–NHSiH₃", "ωB97M-V": 39.8, "PBE0-D3(BJ)": 49.2, "r²SCAN-D4": 42.5, "CCSD(T)": 47.1, "ωB97M-V in C-PCM": 47.4}, {"member": "SiF₃–N(SiH₃)₂", "ωB97M-V": 53.8, "PBE0-D3(BJ)": 57.7, "r²SCAN-D4": 51.9, "LC-ωPBE-D3(BJ)": 48.9, "CCSD(T)": 62.3, "ωB97M-V in C-PCM": 65.4}]}, {"quantity": "the free energy of the whole reaction with the neutral reagent, between separate molecules with no explicit water at 25 °C, in kJ/mol", "methods_and_checks": ["Each cluster is a free molecule, whose name gives the bond that breaks after a dash, or as atoms 1 and 2 of its SMILES, and one step's rate isn't a film's etch rate. The functionals' values are def2-TZVPD single points by PySCF 2.15.1, in SMD water unless another continuum is named, on B3LYP-D4's structures, which a learned potential proposed, and with B3LYP-D4's vibrations. Any CCSD(T) is Psi4 1.11's DLPNO, with MP2's correction to the basis limit and ωB97M-V's solvation. The separate reactants are the cluster alone, and the etchant with its waters, each at 1 mol/L but for water, which is pure.", "Against eight measured equilibria, ωB97M-V's net reactions are 28 kJ/mol (109%) too favourable for the four in which HF replaces a borate's OH, and 6 (47%) off on average for the rest."], "members": [{"member": "SiF₃–OSiH₃", "ωB97M-V": 33.2, "PBE0-D3(BJ)": 29.7, "r²SCAN-D4": 31.8, "LC-ωPBE-D3(BJ)": 34.2, "CCSD(T)": 36.4, "ωB97M-V in C-PCM": 39.3}, {"member": "SiF₃–NHSiH₃", "ωB97M-V": 1.3, "PBE0-D3(BJ)": -0.5, "r²SCAN-D4": -2.5, "LC-ωPBE-D3(BJ)": 4.1, "CCSD(T)": 1.8, "ωB97M-V in C-PCM": 1.1}, {"member": "SiF₃–N(SiH₃)₂", "ωB97M-V": -6.5, "PBE0-D3(BJ)": -8.5, "r²SCAN-D4": -10.4, "LC-ωPBE-D3(BJ)": -3.0, "CCSD(T)": -6.7, "ωB97M-V in C-PCM": -5.1}], "agreement": {"margin": 4.0, "all methods": {"on_each_member's_sign": {"agree": 1, "disagree": 0, "too_close_to_tell": 2}, "on_each_pair's_order": {"agree": 3, "disagree": 0}}, "PBE0-D3(BJ) against ωB97M-V": {"on_each_member's_sign": {"agree": 2, "disagree": 0, "too_close_to_tell": 1}, "on_each_pair's_order": {"agree": 3, "disagree": 0}, "mean_difference": -2.43, "mean_absolute_difference_as_percent_of_the_mean_size": 17.8, "mean_absolute_difference_in_changes_between_members_as_percent_of_their_mean_size": 4.3}, "r²SCAN-D4 against ωB97M-V": {"on_each_member's_sign": {"agree": 2, "disagree": 0, "too_close_to_tell": 1}, "on_each_pair's_order": {"agree": 3, "disagree": 0}, "mean_difference": -3.03, "mean_absolute_difference_as_percent_of_the_mean_size": 22.2, "mean_absolute_difference_in_changes_between_members_as_percent_of_their_mean_size": 6.3}, "LC-ωPBE-D3(BJ) against ωB97M-V": {"on_each_member's_sign": {"agree": 1, "disagree": 0, "too_close_to_tell": 2}, "on_each_pair's_order": {"agree": 3, "disagree": 0}, "mean_difference": 2.43, "mean_absolute_difference_as_percent_of_the_mean_size": 17.8, "mean_absolute_difference_in_changes_between_members_as_percent_of_their_mean_size": 6.3}, "CCSD(T) against ωB97M-V": {"on_each_member's_sign": {"agree": 2, "disagree": 0, "too_close_to_tell": 1}, "on_each_pair's_order": {"agree": 3, "disagree": 0}, "mean_difference": 1.17, "mean_absolute_difference_as_percent_of_the_mean_size": 9.5, "mean_absolute_difference_in_changes_between_members_as_percent_of_their_mean_size": 8.6}, "ωB97M-V in C-PCM against ωB97M-V": {"on_each_member's_sign": {"agree": 2, "disagree": 0, "too_close_to_tell": 1}, "on_each_pair's_order": {"agree": 3, "disagree": 0}, "mean_difference": 2.43, "mean_absolute_difference_as_percent_of_the_mean_size": 18.8, "mean_absolute_difference_in_changes_between_members_as_percent_of_their_mean_size": 15.9}}}]}